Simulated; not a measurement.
{"formula": "RbCdIn2Cl5", "space_group": "I4/mcm", "property": "Bader charges", "method": {"name": "r²SCAN+rVV10, with Bader's analysis of the density", "program": "our DFT code", "known_error": "In our tests on over 100 crystals, our DFT code's and VASP's mean charges of an element differed by 0.01 e in the median, and by about 0.3 e at most, in perchlorates, where our DFT code's match a calculation with all the electrons."}, "notes": ["Sites are numbered by element in the order of the structure's list, and are given only where an element's atoms differ by 0.05 e or more.", "A Bader charge is not an oxidation state: in a salt it's usually smaller, and in an alloy it also counts how the atoms share the space.", "Our own script averages the atoms' charges, and gives any maximum of the density on a bond between two like atoms of a non-metal or metalloid to those atoms.", "The remaining notes are on the crystal's structure and ground state.", "The gap of a halide in r²SCAN+rVV10 is typically 25 to 35% too narrow, by our tests."], "values": {"mean_charges_e": {"Rb": 0.87, "Cd": 1.13, "In": 0.8, "Cl": -0.72}, "charges_of_unlike_sites_e": {"Cl1": -0.76, "Cl2": -0.71}, "mean_basin_volumes_Å3": {"Rb": 26.4, "Cd": 18.7, "In": 27.4, "Cl": 30.4}}, "structure": {"cell": {"a": 8.071, "c": 15.469}, "sites": [["Rb", "4a", 0, 0, 0.25], ["Cd", "4b", 0, 0.5, 0.25], ["In", "8h", 0.1545, 0.6545, 0], ["Cl", "4c", 0, 0, 0], ["Cl", "16l", 0.1702, 0.6702, 0.3495]], "relaxed_in": "r²SCAN+rVV10", "starting_structure": "a calculated one from the Alexandria database"}, "ground_state": {"method": "r²SCAN+rVV10", "program": "our DFT code", "energy_above_hull_meV_per_atom": 44, "magnetic_order": "none"}, "run_times": {"this_property": ["Our DFT code, r²SCAN+rVV10 single point with Bader charges (18 atoms, 75 k-points): 43 s on 4 vCPUs (Intel Xeon)."]}}